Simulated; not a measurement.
{"formula": "Cu2ZnGeSe4", "space_group": "I-4", "property": "surface energy and band edges", "of": {"face": "(1 2 3)", "terminations": ["Ge, with Se at 0.28 Å and Cu at 0.52 Å beneath it as cut", "Se, with Zn at 0.26 Å, Se at 0.55 Å and Cu at 0.77 Å beneath it as cut"]}, "method": {"name": "r²SCAN on a slab", "program": "dft"}, "notes": ["The cut breaks 3.6 Cu–Se (2.39 to 2.42 Å), 3.6 Zn–Se (2.45 Å) and 2.4 Ge–Se (2.41 Å) bonds per nm², for the two new faces together.", "The slab's two sides differ, so its energy and stress are their means, and any pair of numbers is in the order of the terminations.", "The slab is bare and stoichiometric. A learned potential (PET-OMat) chose its cut.", "The remaining notes are on the crystal's structure and ground state.", "r²SCAN puts Cu's and Ag's filled d levels too high, so such a compound's gap is typically 0.6 to 1.1 eV too narrow, and can close."], "caution": "Some of these results are doubtful; see the notes after them.", "values": {"mean_surface_energy_J_per_m2": null, "ionisation_energy_eV": null, "electron_affinity_eV": null}, "structure": {"cell": {"a": 5.599, "c": 11.109}, "sites": [["Cu", "2a", 0, 0, 0], ["Cu", "2c", 0, 0.5, 0.25], ["Zn", "2b", 0, 0, 0.5], ["Ge", "2d", 0, 0.5, 0.75], ["Se", "8g", 0.2462, 0.2452, 0.1256]], "relaxed_in": "r²SCAN", "starting_structure": "a calculated one from the Open Quantum Materials Database", "slab": {"atoms": 64, "thickness_A": 16.6, "surface_cell": {"a": 6.82, "b": 12.52, "gamma": 100.6}}}, "ground_state": {"method": "r²SCAN", "program": "dft", "energy_above_hull_meV_per_atom": 3, "magnetic_order": "none"}, "notes_on_the_results": {"notes": ["As cut, the slab seems to have an electric field inside, from a polar cut or from charge that passes between its sides, and it wasn't relaxed. Another termination of this face needn't have one. Such a field tilts a slab's levels, and makes its energy depend on its thickness. So its figures are unreliable, and none is given as a value."], "on_the_method": {"known_error": "None applies, since it gives no value."}}, "run_times": {"this_property": ["The learned potential PET-OMat, first guess at the structure, which DFT may not use (8 atoms): 9 s on 4 vCPUs (AMD EPYC).", "The learned potential PET-OMat, screening and relaxations of candidate slabs, 5 runs (at most 128 atoms): from 41 s (1 face) to 2.6 min (14 faces) on 16 vCPUs, summing to 6.5 min.", "r²SCAN single point, 27 runs: from 13 s (8 atoms, 255 k-points) to 6.5 min (64 atoms, 40 k-points, cell with vacuum) on 16 vCPUs, summing to 56 min.", "r²SCAN single point, 5 runs: from 30 s (8 atoms, 225 k-points) to 48 s (8 atoms, 220 k-points) on 4 vCPUs (AMD EPYC), summing to 3.4 min.", "r²SCAN relaxation in a fixed cell, 6 runs (cell with vacuum): from 53 s (24 atoms, 16 k-points, 6 steps) to 3.5 min (72 atoms, 21 k-points, 5 steps) on 16 vCPUs (AMD EPYC), summing to 12 min.", "HSE06 single point with band energies (8 atoms, 5×5×5 k-mesh, bands at 1 k-point): 38 s on 16 vCPUs (AMD EPYC).", "r²SCAN single point with band energies, 2 runs (8 atoms, bands at 1 k-point): 13 s (5×5×5 k-mesh) and 14 s (128 k-points) on 4 vCPUs (AMD EPYC).", "HSE06 single point, 2 runs (cell with vacuum): 90 s (24 atoms, 9 k-points) and 14 min (48 atoms, 8 k-points) on 16 vCPUs (AMD EPYC).", "Together these used 24 vCPU-hours.", "These runs were for 7 cuts of its faces together."]}}